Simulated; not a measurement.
{"formula": "Sr2AlMoO6", "space_group": "I4/mmm", "property": "effective masses", "method": {"name": "r²SCAN+U without spin–orbit coupling or phonons, as the bare bands' conductivity masses, averaged over each edge's carriers at 300 K", "program": "The DFT code and BoltzTraP2 26.3.1", "known_error": "We have no test on magnets, whose masses depend strongly on the functional and the U."}, "notes": ["A carrier's mass is the harmonic mean over directions.", "The distance to the next band is the least at one k-point, among the states within 0.1 eV of the edge.", "The masses are averaged over magnetic domains.", "The moments are held in their order, which a real crystal may have lost at 300 K. Another order, even of nearly the same energy, can halve or double a heavy mass.", "These masses can depend strongly on the U, and with the same U two codes differed by a quarter in one of our tests. Real carriers in such a crystal may hop as small polarons, which are left out.", "The remaining notes are on the crystal's structure and ground state.", "The gap in r²SCAN+U may be too narrow, but a U on Mo or W can also open a gap in a crystal that is really a metal.", "r²SCAN+U can choose the wrong magnetic order, or give one to a crystal that really has none.", "A U can give moments to a compound with one d electron that really has none, as it does the metal SrVO₃, and VO₂, whose ions really pair."], "structure": {"cell": {"a": 5.529, "c": 7.614}, "sites": [["Sr", "4d", 0, 0.5, 0.25], ["Al", "2a", 0, 0, 0], ["Mo", "2b", 0, 0, 0.5], ["O", "4e", 0, 0, 0.2507], ["O", "8h", 0.2439, 0.2439, 0]], "relaxed_in": "r²SCAN+U (U = 2.7 eV on Mo)", "starting_structure": "a calculated one from the Alexandria database"}, "values": {"electron_mass_mₑ": 1.1, "electron_masses_by_direction_mₑ": {"in the ab plane": 1.4, "along c": 0.81}, "electron_density_of_states_mass_mₑ": 2.4, "effective_density_of_conduction_states_at_300_K_per_cm3": 9.2e+19, "distance_to_the_next_conduction_band_of_its_spin_eV": 0.13, "hole_mass_mₑ": 2.4, "hole_masses_by_direction_mₑ": {"in the ab plane": 1.7, "along c": 18}, "hole_density_of_states_mass_mₑ": 3.4, "effective_density_of_valence_states_at_300_K_per_cm3": 1.6e+20, "distance_to_the_next_valence_band_of_its_spin_eV": 1.41}, "ground_state": {"method": "r²SCAN+U", "program": "dft", "energy_above_hull_meV_per_atom": 0, "magnetic_order": "antiferromagnetic"}, "notes_on_the_results": {"notes": ["The magnetic cell is twice as large as the crystal's primitive cell. That folds the bands, so the next band can be the same one, brought from another wavevector.", "The remaining notes are on the crystal's structure and ground state.", "The crystal's relaxation began in space group C2/m with 10 atoms in the primitive cell, and ended within 0.03 Å of the higher symmetry of space group I4/mmm.", "Against the structure on which the magnetic orders were first compared, the lowest one's relaxation shifts atoms by up to 0.06 Å."]}, "run_times": {"this_property": ["r²SCAN+U single point with band energies, 5 runs (20 atoms, 192 k-points, spin-polarised): from 34 s (bands at 265 k-points) to 78 s (bands at 284 k-points) on 16 vCPUs, summing to 4.4 min.", "BoltzTraP2, band interpolation and Boltzmann transport (20 atoms, 6 bands, 627 irreducible k-points): 7 s on 4 vCPUs (Intel Xeon).", "Together these used 71 vCPU-minutes."]}}